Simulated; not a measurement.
{"formula": "Ag2Zn7Ga2", "space_group": "C2/m", "property": "electric field gradients and quadrupole couplings", "method": {"name": "r²SCAN", "program": "dft", "known_error": "In our tests on 74 crystals, 83 quadrupole couplings of various elements lay typically 10% from the measured ones, and within 25% four times in five, though small ones can be far off."}, "notes": ["The gradients are for atoms at rest. Vzz is the tensor's principal value of largest size. A coupling is the size of eQVzz/h, for the isotope's tabulated quadrupole moment Q (Stone, IAEA, INDC(NDS)-0833, 2021). A site's number counts its element's sites in the structure's order."], "caution": "Some of these results are doubtful; see the notes after them.", "structure": {"cell": {"a": 6.942, "b": 8.252, "c": 6.418, "beta": 107.6}, "sites": [["Ag", "4i", 0.3964, 0, 0.176], ["Zn", "2a", 0, 0, 0], ["Zn", "4i", 0.214, 0, 0.5199], ["Zn", "8j", 0.1717, 0.2715, 0.163], ["Ga", "4h", 0, 0.2615, 0.5]], "relaxed_in": "r²SCAN", "starting_structure": "a calculated one from the Alexandria database"}, "values": {"sites": {"Ag": {"Vzz_1e21_V_per_m2": 1.98, "asymmetry": 0.18}, "Zn1": {"Vzz_1e21_V_per_m2": 8.9, "asymmetry": 0.12, "isotope": "67Zn", "quadrupole_coupling_size_MHz": 26.3, "highest_NQR_line_MHz": 7.85}, "Zn2": {"Vzz_1e21_V_per_m2": -2.77, "asymmetry": 0.7, "isotope": "67Zn", "quadrupole_coupling_size_MHz": 8.18, "highest_NQR_line_MHz": 2.27}, "Zn3": {"Vzz_1e21_V_per_m2": 3.75, "asymmetry": 0.51, "isotope": "67Zn", "quadrupole_coupling_size_MHz": 11.1, "highest_NQR_line_MHz": 3.17}, "Ga": {"Vzz_1e21_V_per_m2": 3.83, "asymmetry": 0.24, "Vzz_axis": "at 61° to its shortest bond (to Zn)", "isotope": "69Ga", "quadrupole_coupling_size_MHz": 15.8, "highest_NQR_line_MHz": 7.99}}}, "ground_state": {"method": "r²SCAN", "program": "dft", "energy_above_hull_meV_per_atom": 79, "magnetic_order": "none"}, "notes_on_the_results": {"notes": ["At Ga, a coarser mesh of k-points changes the gradient by 6%.", "By Löwdin's projections, Ga's p orbital along the axis of Vzz holds 0.97 electrons, and the two across it 1.13 each on average. These counts move charge from anions to cations, so they compare only between sites with like neighbours, and to about 0.03 electron. In our tests an imbalance of under 0.2 electron followed the gradient poorly.", "At Ag, Zn1, Zn2 and Zn3, a coarser mesh of k-points may change the gradient by up to a quarter, or by 0.04 × 10²¹ V/m² where it is small."]}, "run_times": {"this_property": ["r²SCAN single point with electric field gradients, 2 runs (11 atoms): 17 s (504 k-points) and 34 s (1,080 k-points) on 16 vCPUs (AMD EPYC).", "r²SCAN single point (11 atoms, 480 k-points): 26 s on 16 vCPUs (AMD EPYC).", "Together these used 21 vCPU-minutes."]}}